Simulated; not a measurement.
{"material": "AuSn", "family": "compounds of solder joints and wire bonds", "design": {"compound": "AuSn", "pad": "Au", "solder": "Sn"}, "formula": "AuSn", "started_from": "a measured structure of the plain compound (Zeitschrift für Physikalische Chemie, Abteilung B: Chemie der Elementarprozesse, Aufbau der Materie 14, 91, 1931; Crystallography Open Database 1510301)", "space_group_of_that_start": "P6_3/mmc", "method": "r²SCAN, at 0 K, with the cell and atoms relaxed and without spin–orbit coupling", "check_against_measurements": {"summary": "For plain compounds the change of volume passed its check against diffraction, where differences between two missed by 1.6 percentage points (root mean square, 106 crystals), or 2.1 for those of Fe and Co (19). Differences in the heat missed calorimetry's by 11 kJ for each mole of atoms on 44 crystals, and by 9 on 8 of Fe and Co. Young's modulus was compared with measurements on 15, one of them calculated in another structure, while Fe₃Al, tried later, gave no value. The energy above rivals is unchecked.", "properties": {"change of volume": {"bar": "met", "least_change_taken_as_resolved": "2.2 percentage points"}, "heat of reaction": {"bar": "missed, with an error in a change of 11 kJ for each mole of atoms, against a bar of 8 and 27 for predicting no change", "least_change_taken_as_resolved": "11.1 kJ/mol of atoms"}, "Young's modulus": {"bar": "missed, with an error in a ratio of a factor of 1.33, against a bar of 1.22 and 1.58 for predicting no change", "least_change_taken_as_resolved": "34%"}}}, "warnings": "The compound is in the lowest of the ordered structures that were tried, which isn't always the one that is known, and it may form only when hot or under pressure. Most measured compounds of Cu, Ni, Fe and Co give out more heat than is calculated, so a positive heat needn't mean that one doesn't form. The rivals are the elements and a list of binary compounds, calculated in the same way, with no solid solutions or ternary compounds. Phonons aren't tested.", "volume_change_on_forming_from_the_solid_elements_percent": 2.07, "heat_of_formation_kJ_per_mole_of_atoms": -18.6, "energy_above_its_rivals_kJ_per_mole_of_atoms": -6.2, "rivals_lowest_mixture_by_shares_of_the_atoms": {"Au": 0.25, "AuSn2": 0.75}, "largest_move_of_an_atom_on_relaxing_angstrom": 0.0, "largest_strain_of_the_cells_shape_percent": 0.5, "passes_the_test_of_stability": true, "test_of_stability": "On relaxing, no atom moves by over 0.6 Å and the cell's shape strains by at most 12%. The crystal also lies at most 5 kJ for each mole of atoms above its rivals, or, if the compound without additives already lies above its own rivals, at most 5 kJ more than that.", "volume_cubic_angstrom_per_atom": 23.016, "density_g_per_cm3": 11.387, "structure_before_relaxing": {"cell_angstrom": [[4.323, 0.0, 0.0], [-2.1615, 3.7438, 0.0], [0.0, 0.0, 5.523]], "symbols": ["Au", "Au", "Sn", "Sn"], "fractional_positions": [[0.0, 0.0, 0.0], [0.0, 0.0, 0.5], [0.33333, 0.66667, 0.25], [0.66667, 0.33333, 0.75]]}, "structure_after_relaxing": {"cell_angstrom": [[4.355, 0.0, 0.0], [-2.1775, 3.7716, 0.0], [0.0, 0.0, 5.6052]], "symbols": ["Au", "Au", "Sn", "Sn"], "fractional_positions": [[0.0, 0.0, 0.0], [0.0, 0.0, 0.5], [0.33333, 0.66667, 0.25], [0.66667, 0.33333, 0.75]]}, "hill_moduli_GPa": {"young": 65.2, "bulk": 85.2, "shear": 23.8}, "elastic_constants_in_the_relaxed_structures_axes_GPa": [[108.9, 78.7, 59.7, 0.0, 0.0, -0.0], [78.7, 108.9, 59.7, 0.0, -0.0, 0.0], [59.7, 59.7, 155.9, -0.0, -0.0, -0.0], [0.0, 0.0, -0.0, 27.3, 0.0, -0.0], [0.0, -0.0, -0.0, 0.0, 27.3, -0.0], [-0.0, 0.0, -0.0, -0.0, -0.0, 15.1]], "elasticity": "Voigt order xx, yy, zz, yz, xz, xy, with engineering shears, from stresses under strains of about 1% with the atoms relaxed. The moduli are Hill's means for random grains.", "run_times": ["r²SCAN relaxation of the cell, 2 runs (4 atoms): 17 to 24 s each on 4 vCPUs (AMD EPYC).", "r²SCAN relaxation in a strained cell, 3 runs (4 atoms): 21 to 37 s each on 16 vCPUs (AMD EPYC).", "r²SCAN relaxation in a strained cell, 2 runs (4 atoms): 28 to 30 s each on 4 vCPUs (Intel Xeon).", "r²SCAN bands in the DFT code (4 atoms): 6 s on 16 vCPUs (AMD EPYC)."]}